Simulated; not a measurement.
{"formula": "V3Se4S2", "space_group": "P-6m2", "property": "Bader charges", "method": {"name": "r²SCAN+rVV10, with Bader's analysis of the density", "program": "our DFT code", "known_error": "In our tests on over 100 crystals, our DFT code's and VASP's mean charges of an element differed by 0.01 e in the median, and by about 0.3 e at most, in perchlorates, where our DFT code's match a calculation with all the electrons."}, "notes": ["Sites are numbered by element in the order of the structure's list, and are given only where an element's atoms differ by 0.05 e or more.", "A Bader charge is not an oxidation state: in a salt it's usually smaller, and in an alloy it also counts how the atoms share the space.", "Our own script averages the atoms' charges, and gives any maximum of the density on a bond between two like atoms of a non-metal or metalloid to those atoms.", "Electrons between the atoms, as in an electride, count as an atom's unless the density has a maximum there.", "The remaining notes are on the crystal's structure and ground state.", "r²SCAN+rVV10 can give a metal moments that are too large, or that the real one lacks, and can choose the wrong order."], "caution": "The crystal's structure or ground state is in some doubt; see the notes after the results.", "structure": {"cell": {"a": 3.28, "c": 19.421}, "sites": [["V", "1a", 0, 0, 0], ["V", "2h", "1/3", "2/3", 0.3202], ["Se", "2g", 0, 0, 0.2381], ["Se", "2g", 0, 0, 0.4024], ["S", "2h", "1/3", "2/3", 0.075]], "relaxed_in": "r²SCAN+rVV10", "starting_structure": "a calculated one from the Alexandria database"}, "values": {"mean_charges_e": {"V": 1.41, "Se": -0.67, "S": -0.78}, "charges_of_unlike_sites_e": {"V1": 1.54, "V2": 1.35}, "mean_basin_volumes_Å3": {"V": 9.5, "Se": 26.4, "S": 23.4}}, "ground_state": {"method": "r²SCAN+rVV10", "program": "our DFT code", "energy_above_hull_meV_per_atom": 47, "magnetic_order": "antiferromagnetic", "kind_of_order_is_decided_in_this_method": false}, "notes_on_the_results": {"notes": ["The remaining notes are on the crystal's structure and ground state.", "The magnetic order is undecided, since the lowest states are too close to rank with confidence.", "The V ions lie on a symmetry axis and, by a rough count from the net moment, may have their d level partly filled, and no run started from a Jahn–Teller distortion that alternates from ion to ion. So r²SCAN+rVV10 could have missed a gap that needs such a distortion, or an order of the orbitals or charges.", "The ground state's bands, in r²SCAN+rVV10, touch or overlap only slightly, and that functional can close a real gap."]}, "run_times": {"this_property": ["Our DFT code, r²SCAN+rVV10 single point with Bader charges (18 atoms, 450 k-points, spin-polarised): 74 s on 16 vCPUs (AMD EPYC)."]}}